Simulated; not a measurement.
{"formula": "Sr2Cu2SbAs", "space_group": "P-6m2", "property": "plasma frequency and Fermi velocity", "method": {"name": "r²SCAN", "program": "The DFT code and BoltzTraP2 26.3.1", "known_error": "In our tests on 28 metals, its plasma frequencies missed the measured ones by 13% in the median and were mostly too high, most of all in the magnets Fe and FeSn, at 1.7 and 2.6 times the measured."}, "notes": ["BoltzTraP2 interpolated the bands from 288 irreducible k-points. The sums over the Fermi surface are at 300 K, without spin–orbit coupling. The plasma frequency is Drude's, unscreened. All electrons are taken to have one mean free path λ, which isn't calculated. Correlations that make electrons heavier are left out."], "caution": "Some of these results are doubtful; see the notes after them.", "structure": {"cell": {"a": 4.387, "c": 8.731}, "sites": [["Sr", "2g", 0, 0, 0.2403], ["Cu", "1c", "1/3", "2/3", 0], ["Cu", "1f", "2/3", "1/3", 0.5], ["Sb", "1d", "1/3", "2/3", 0.5], ["As", "1e", "2/3", "1/3", 0]], "relaxed_in": "r²SCAN", "starting_structure": "a calculated one from the Open Quantum Materials Database"}, "values": {"plasma_frequency_eV": 0.39, "rms_fermi_velocity_1e5_m_per_s": 2.31, "resistivity_times_mean_free_path_1e-16_ohm_m2": 891, "lowest_plasma_frequency_eV": 0.18, "highest_plasma_frequency_eV": 0.46, "resistivity_times_mean_free_path_along_best_axis_1e-16_ohm_m2": 667, "resistivity_times_mean_free_path_along_worst_axis_1e-16_ohm_m2": null}, "ground_state": {"method": "r²SCAN", "program": "dft", "energy_above_hull_meV_per_atom": 21, "magnetic_order": "none"}, "notes_on_the_results": {"notes": ["The plasma frequency is 0.46 eV in the ab plane and 0.18 along c, with a root mean square of 0.39. On their own k-mesh, these sums have 0.027 states per eV and atom at the Fermi level.", "The resistivity times λ is 667 × 10⁻¹⁶ Ω m² in the ab plane and 2700 along c, with a harmonic mean of 891. A product of over 999 isn't given as a value, since it is only rough, and the k-mesh's noise can make it far too low.", "A plasma frequency under 0.2 eV may be mostly the k-mesh's noise.", "In this method it has few carriers, whose number rests on a slight overlap of the bands, so these figures are only rough.", "The remaining notes are on the crystal's structure and ground state.", "The ground state's bands, in r²SCAN, touch or overlap only slightly, and that functional can close a real gap.", "Spin–orbit coupling takes the ground state's density of states at the Fermi level from 0.04 to 0.09 per eV per atom."]}, "run_times": {"this_property": ["r²SCAN single point with band energies, 2 runs (6 atoms, 405 k-points): 13 s (bands at 64 k-points) and 20 s (bands at 135 k-points) on 4 vCPUs (AMD EPYC).", "r²SCAN single point with band energies, 3 runs (6 atoms, 405 k-points): from 9 s (bands at 288 k-points) to 12 s (bands at 320 k-points) on 16 vCPUs (AMD EPYC), summing to 32 s.", "BoltzTraP2, band interpolation and Boltzmann transport, 3 runs (6 atoms, 4 bands): from 3 s (64 irreducible k-points) to 4 s (288 irreducible k-points) on 4 vCPUs (AMD EPYC), summing to 10 s.", "Together these used 11 vCPU-minutes."]}}